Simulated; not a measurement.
{"formula": "ZrTiMo14", "space_group": "Cmmm", "property": "optical response and colour of a metal", "method": {"name": "r²SCAN", "program": "dft", "known_error": "In our tests on 21 metals, its reflectance near 633 nm missed the measured one by 4 percentage points in the median, but by 19 to 28 in copper, TiN and AuAl₂, and in an earlier test by 38 in VN."}, "notes": ["The spectrum is that of independent particles, without local fields or spin–orbit coupling. The free electrons' damping isn't calculated, but taken as 0.1 eV. The transitions between bands are smeared by 0.1 eV, and their lifetimes, which would smooth peaks and dips, are left out.", "A reflectance is a flat surface's at normal incidence, and the colour is that of its mirror reflection in daylight. They and ε are means over polarisations. The film is free-standing and has that mean ε, and the sunlight is AM1.5G. The sphere is far smaller than the wavelength, and a value for a range is a mean over photon energy.", "The lowest plasmon is taken as the first energy at which ε₁ rises through zero with an ε₂ under 2, or under 5 if that zero is sharp. The strongest peak of energy loss can lie far higher. Over 8 eV ε₁ often grazes zero, so the plasmon can be many eV wide, and another zero could have counted. Its energy hasn't been tested against measurement."], "values": {"unscreened_plasma_energy_of_free_electrons_eV": 6.37, "least_unscreened_plasma_energy_over_polarisations_eV": 6.09, "polarisation_of_plasmon_and_onset": "none, as they are those of the mean ε", "lowest_plasmon_eV": 11.1, "interband_onset_eV": null, "reflectance_percent": {"450 nm": 59, "550 nm": 60, "633 nm": 62, "650 nm": 62}, "permittivity_at_633_nm": {"ε1": -2.9, "ε2": 30}, "interband_ε2": {"0.5 eV": 69, "0.75 eV": 43, "1 eV": 42, "1.25 eV": 40, "1.5 eV": 34, "2 eV": 30, "3 eV": 23, "5 eV": 17}, "plasmonic_quality_−ε1/ε2_at_633_nm": 0.1, "colour_CIELAB": {"L*": 82, "a*": 0, "b*": 2, "C*": 2}, "sunlight_absorbed_by_an_opaque_piece_percent": 33, "daylight_through_a_10_nm_film_percent": 14, "width_of_hyperbolic_range_eV": 0.0, "absorption_of_a_small_sphere_in_water_um2_per_um3": {"400 to 700 nm": 9.8, "700 to 1350 nm": 3.6}, "mean_interband_ε2_from_800_to_2500_nm": 43}, "structure": {"cell": {"a": 6.332, "b": 8.976, "c": 8.975}, "sites": [["Zr", "2a", 0, 0, 0], ["Ti", "2b", 0.5, 0, 0], ["Mo", "2c", 0.5, 0, 0.5], ["Mo", "2d", 0, 0, 0.5], ["Mo", "4e", 0.25, 0.25, 0], ["Mo", "4f", 0.25, 0.25, 0.5], ["Mo", "8n", 0, 0.2519, 0.2513], ["Mo", "8o", 0.2522, 0, 0.2583]], "relaxed_in": "r²SCAN", "starting_structure": "a calculated one from the Alexandria database"}, "ground_state": {"method": "r²SCAN", "program": "dft", "energy_above_hull_meV_per_atom": 39, "magnetic_order": "none"}, "notes_on_the_results": {"notes": ["The free electrons' plasma energy is 6.37 eV (6.6 along a, 6.4 along b and 6.1 along c). The mean ε₁ first rises through zero at 3.31 eV, but with an ε₂ of 22 that is too damped to count as a plasmon. The lowest zero that is sharp, or has little loss, is the plasmon at 11.10 eV.", "The mean ε₂ of the transitions between bands is already over 1 at 0.3 eV, the lowest energy that is looked at, so no onset is given. A clear window, in which it stays under 1 just above the plasmon, is looked for only where the plasmon lies under 5 eV.", "The absorption of a small sphere of it in water has no strong, clear peak between 0.5 and 5 eV, but rises to 26 μm² per μm³ by 5 eV. The sphere's plasmon needs ε₁ near −3.5 and a small ε₂.", "From 3.24 eV to 3.76 eV, ε₁ is negative for one polarisation and positive for another, and that is the widest of several such stretches. But to count as hyperbolic it has to be larger in size than ε₂ in both, and no such range is 0.05 eV wide. Within that stretch it comes nearest at 3.35 eV, where ε is 0.56 + 23i along a, 0.35 + 22i along b and −0.58 + 22i along c."]}, "run_times": {"this_property": ["r²SCAN single point with independent-particle optics (16 atoms, 256 k-points, 271 bands, k·p interpolation between the k-points): 2.2 min on 16 vCPUs (AMD EPYC)."]}}